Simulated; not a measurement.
{"formula": "KBePO4", "space_group": "Pna2_1", "property": "refractive index and optical absorption", "method": {"name": "r²SCAN by independent particles, moved to HSE06's gap, without excitons, local fields, phonons or spin–orbit coupling", "program": "dft", "known_error": "In our tests on 54 crystals with direct gaps over 1.2 eV, it missed the refractive index measured below the gap by 3% on average, while Abbe numbers were about a quarter too high, and absorption near the edge was often only half the measured."}, "notes": ["The onsets share the error of HSE06's gap. In our tests on 19 crystals other than halides to which it gave over 6 eV, HSE06 missed the measured gap, mostly an edge of absorption, by 0.65 eV on average, and was usually too narrow.", "The remaining notes are on the crystal's structure and ground state.", "The gap in r²SCAN is typically 20 to 30% too narrow, by our tests."], "structure": {"cell": {"a": 8.342, "b": 8.503, "c": 4.93}, "sites": [["K", "4a", 0.0019, 0.2133, 0], ["Be", "4a", 0.1836, 0.4113, 0.5112], ["P", "4a", 0.191, 0.5813, 0.0126], ["O", "4a", 0.009, 0.5914, 0.0126], ["O", "4a", 0.241, 0.2388, 0.6096], ["O", "4a", 0.2474, 0.043, 0.2255], ["O", "4a", 0.2486, 0.4513, 0.2085]], "relaxed_in": "r²SCAN", "starting_structure": "a measured one from the Crystallography Open Database"}, "values": {"refractive_index_at_long_wavelengths": 1.55, "electronic_permittivity": 2.4, "refractive_index_at_589_nm": 1.56, "refractive_index_at_589_nm_by_polarisation": {"along a": 1.57, "along b": 1.56, "along c": 1.56}, "birefringence_at_long_wavelengths": 0.009, "birefringence_at_589_nm": 0.01, "abbe_number": 91, "onset_of_direct_absorption_at_1_per_μm_eV": 8.48, "onset_above_band_gap_eV": 1.27, "onset_of_direct_absorption_at_10_per_μm_eV": 9.2, "direct_absorption_at_589_nm_per_μm": 0, "efficiency_of_an_ideal_solar_cell_0.5_μm_thick_by_direct_absorption_percent": 0.0}, "ground_state": {"method": "r²SCAN", "program": "dft", "energy_above_hull_meV_per_atom": 0, "magnetic_order": "none"}, "notes_on_the_results": {"notes": ["Every transition is moved up by 1.13 eV, which makes the least direct gap 7.21 eV, as in HSE06. That is also its band gap.", "The transition across r²SCAN's least direct gap, at Γ, is forbidden or nearly so: its Kane energy 2|p|²/m is under 0.01 eV. The first transition at that point whose mean Kane energy is 1 eV or more lies 1.55 eV higher.", "Direct absorption that is under 1 per μm, but can still matter in a thick piece, begins at the least direct gap of 7.21 eV.", "Some polarisation reaches 1 per μm at 8.26 eV, and at 8.65 eV all of them do, a spread of 0.39 eV. By axis, it is first reached at 8.46 eV along a, 8.65 eV along b and 8.26 eV along c.", "Up to 14 eV, the mean ε₂, smoothed, has a peak of 3.1 at 12.1 eV."]}, "run_times": {"this_property": ["HSE06 single point (28 atoms, 16 k-points): 22 s on 16 vCPUs (AMD EPYC).", "r²SCAN single point with independent-particle optics, 2 runs (28 atoms, 54 k-points): 68 s (1 k-point for the optics, 55 empty bands) and 21 min (83 empty bands) on 4 vCPUs (Intel Xeon).", "Together these used 93 vCPU-minutes."]}}